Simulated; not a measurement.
{"film": "amorphous In–W oxide (In:W = 14:1)", "defect": "an oxygen vacancy", "series": "Oxygen vacancies in amorphous In–W oxide (In:W = 14:1), from site to site", "method": "Plane-wave PAW DFT in our DFT code, at the one k-point (¼, ¼, ¼) and at the film's own fixed lattice. r²SCAN found the structures, with the middle of a smooth cutoff at 330 eV in the searches and then at 540 eV. HSE06, DD-PBE0 and HISS are single points at those structures, at 510 eV. DD-PBE0 has 1/ε∞ = 0.24 of exact exchange, by the film's calculated ε∞, and HISS is a double range-separated hybrid. An even number of electrons was relaxed without spin, and then tested for a lower magnetic state in r²SCAN, but in the hybrids' single points only at saddles with a narrow gap, and where W has about a fifth or more of r²SCAN's highest filled level. \"HSE06, relaxed\" is no single point, but has each structure converged again in HSE06. At each charge DFT relaxed starting structures about the site, and for a full shell that stayed there a learned potential proposed more. The lowest form at the site was taken, which needn't be the lowest in the cell. Where hops were searched, it then settled, step by step, into any lower minimum that it reaches with its electrons kept, either over less than 0.2 eV or, if that minimum is no hop away, by a way no higher than its lowest hop. Values are for the settled form unless they say otherwise. No search was made for single electrons on one or two W ions, which r²SCAN may not hold. A vacancy lies at that O site of the perfect film which is left over when all O are matched to those by the least movement, so it can move while trapped electrons stay on some of the same metals. An ionised one often settles at another site, and its main level then includes that move. Annealing, which wasn't done, would let an ionised one find lower sites and the glass close up further about it, and so raise its levels. Where no other start held two electrons, some moved metals or an O by 1 to 3 Å to make room for them, and how fast such a form arises is unknown. A formation energy has the Fermi level at the conduction edge, counts O from ½O₂ and H from ½H₂ at rest, and has Kumagai and Oba's correction for a charge's images. A level (q/q′) is the Fermi level at which those charges tie. Levels are counted from the same method's conduction edge in the perfect cell, with its atoms at rest, so a negative one is in the gap and a positive one in the band. That edge is at Γ, from a 2×2×2 mesh. Electrons that spread over more than a quarter of the atoms are the band's, and give no value. Atoms' shares and charges, lengths and harmonic wavenumbers are r²SCAN's. A free energy adds the ideal gas and three modes for each atom that comes or goes, and no other change in the film's vibrations or edges. To see whether the glass itself had relaxed, each full shell's form was undone, with any missing O put back in the best of up to 25 holes. A form one hop away wasn't, and may include such a gain. It's the end of one of the lowest few hops, and others may end lower. A metal counts as bonded to O and to H within 2.65 and 2.45 Å for In and 2.55 and 2.25 Å for W. A bond to O is broken or made if it passes that by 0.15 Å on both sides. Coordinates are in Å from the O, the vacant site, the H or the middle of two H.", "film's_making": "The film is modelled by 6 cubic and periodic cells of 156 atoms, with no surface and no hydrogen of their own. They're fully oxidised (In at +3, W at +6), so no cation dopes them, and they have no carriers. A learned potential cooled each from a melt, at 30 K/ps from 1,900 to 700 K, at no pressure. Its cations began mixed at random, and cells so small can't show whether they would separate. 1 more of this film's cells was dropped for beginning to crystallise. r²SCAN relaxed the cells to zero pressure, though a cube keeps a shear stress, mostly of 1 to 2 GPa, and aged them: it put a vacancy (neutral, and +2) or a proton at each O, or a hydride beside each metal atom, relaxed, undid that and relaxed again, and kept forms that were over 0.04 eV lower with no O–O or metal–metal bond. A wider search can still find lower ones. A sputtered or ALD film isn't made so, and its structure may differ.", "known_errors": "A random sample of defects was repeated, across some tens of amorphous oxides of In or Sn with various other cations. At the same structures, 34 r²SCAN levels differed in VASP by 0.03 eV, and 70 formation energies by 0.05 (root mean squares; 2 and 4% of the gap). From each method's conduction edge, 136 levels lay on average 0.53 eV higher in r²SCAN than in the RPA with G₀W₀'s edge, and 0.38 higher in HSE06 (20 and 14% of G₀W₀'s gap). DD-PBE0's and HISS's differed from the RPA's by 2 and 4% of it (root mean squares), though their gaps are 19 and 23% wider. None of those was a one-electron level, or that of a hydroxyl's own search. The following tests are of the same methods in amorphous In–Ga–Zn oxides, and not in this film. At 34 sites r²SCAN's search was repeated with twice the effort and another seed. Of their 60 forms, 49 kept their energy within 0.05 eV. Seven came out lower, by up to 0.4 eV (about 30% of r²SCAN's gap), and four higher, by up to 0.75. Forms in five compositions were relaxed again in cells eight times as large, in r²SCAN at the lower cutoff and with no new search. Some bare vacancies then gave their electrons to the band, and fell by 0.4 to 1.5 eV (30% of r²SCAN's gap or more), so the small cell can hold forms that a film wouldn't. They were all three neutral ones whose filled level lay within 0.3 eV of the conduction edge, three of 13 from there to 0.7, and seven of nine at +1 within 0.6, but none of 13 deeper forms. With electrons kept at the defect, 39 levels moved by 0.05 eV (root mean square; 4% of that gap), and 81 formation energies by 0.06, but 20 others, in which more than five atoms move over 0.5 Å, by 0.18 (15%). Where the ionised vacancy barely stays at its site, how far it settles depends on the search. ", "lab_check": "Nothing that this method gives for defects in this film has been checked against measurements. Against six measured amorphous oxides with Sn or Mg, HSE06's gaps were on average 31% too narrow, and HISS's and DD-PBE0's 12 and 15% off (root mean squares). What follows is of the same method in oxides of In, Ga and Zn alone. We found no measured thermodynamic level or formation energy of this defect in an amorphous film, so those and their trends with composition are unchecked. In crystalline ZnO, each method makes the vacancy deep, with no stable +1 charge, as is observed. Its filled level's depth there was 32% (1.0 eV) less than its absorption peak's energy in HSE06, which misses our bar of 0.8 eV, and 9 to 11% less in DD-PBE0 and HISS. With no bar set, 53 neutral vacancies' filled levels in amorphous InGaZnO₄ were compared with the mean optical depths of states in two sorts of transistor, which were put down to vacancies only by comparison with DFT. On average HSE06's were 17 and 31% too shallow, DD-PBE0's 36 and 13% too deep, and HISS's within 15%. HSE06's gap of amorphous InGaZnO₄ is 21% under measured ones, and DD-PBE0's and HISS's are 8 to 9% over.", "cell": {"atoms": "In56 W4 O96", "side_Å": 12.72, "film's_density_g/cm³": 7.04}, "site": "cell 1, site 68 (In4), an O that was chosen at random, apart from its cell's others", "that_O_in_the_perfect_film": {"its_metals_(and_how_many_O_each_has)": "In at 2.11 Å (5 O), In at 2.17 Å (5 O), In at 2.20 Å (6 O), In at 2.33 Å (6 O)", "Bader_charge_e": -1.3, "electron's_potential_energy_over_the_mean_at_O_eV": 0.06, "atoms_within_3.5_Å_xyz": "O 0.00 0.00 0.00; In 2.11 0.12 -0.05; In -0.88 -1.87 -0.68; In -0.45 1.33 -1.69; In -0.01 -0.54 2.26; O -0.42 -2.34 1.39; O -0.67 -0.84 -2.58; O 2.14 -0.33 1.94; O -0.32 2.91 -0.30; O -2.06 0.10 2.17; O 2.31 -1.14 -1.69; O -2.50 1.38 -1.33; O 2.32 2.09 -0.73; In -3.20 0.36 0.36; O -2.96 -1.60 -0.53"}, "cell's_gap_eV": {"r²SCAN": 1.28, "HSE06": 2.22, "DD-PBE0": 2.82, "HISS": 3.15, "HSE06, relaxed": 2.28}, "calculated_static_permittivity_in_the_correction": 18.3, "charges": [{"charge": "+2", "starting_structures": "26, of which 5 went to another place or bonding", "has_settled_at_another_O_site": {"its_metals_(and_how_many_O_each_has)": "In at 2.13 Å (6 O), In at 2.16 Å (5 O), In at 2.20 Å (6 O), In at 2.31 Å (6 O)", "Bader_charge_e": -1.29, "electron's_potential_energy_over_the_mean_at_O_eV": 0.52}, "from_the_chosen_site_Å": 4.47, "film's_change": {"furthest_move": "O by 2.91 Å", "move_over_0.5_Å": "3 O and 1 In", "bonds_broken": "7 In–O", "bonds_made": "7 In–O"}, "atoms_within_3.5_Å_xyz": "O 0.37 0.27 1.77; O -1.02 -1.52 -1.27; In 0.98 2.06 -0.24; In -2.29 -0.50 0.08; In 0.47 -1.92 1.31; O 0.85 1.03 -1.99; In 1.18 -1.07 -2.05; O 1.93 -1.72 -0.19; O -1.53 -1.65 1.78; O -2.32 1.05 -1.61; O 2.76 1.41 0.71; O -2.77 0.84 1.66; In -1.24 0.50 3.16", "formation_energy_eV": {"r²SCAN": 1.6, "HSE06": 1.75, "DD-PBE0": 2.3, "HISS": 2.92, "HSE06, relaxed": 1.78}, "of_which_the_images'_correction_in_r²SCAN_eV": 0.32, "formation_energy_at_the_chosen_site,_before_it_settles_eV": {"r²SCAN": 3.48, "HSE06": 3.54, "DD-PBE0": 4.1, "HISS": 4.67, "HSE06, relaxed": 3.55}}, {"charge": "+1", "starting_structures": "4", "trapped_electrons": {"of_the_highest_filled_level": "In with 4 O has 15% (and gains 0.29 e), In with 5 O has 6% (and gains 0.15 e)", "closest_of_those_metals": "In–In at 3.31 Å, against 3.27 in the perfect film"}, "film's_change": {"furthest_move": "O by 0.63 Å", "move_over_0.5_Å": "2 O", "bonds_broken": "1 In–O", "bonds_made": "1 In–O"}, "trapped_electrons'_Kohn–Sham_level_eV": {"r²SCAN": -0.1, "HSE06": -0.37, "DD-PBE0": -0.93, "HISS": -0.68, "HSE06, relaxed": -0.5}, "formation_energy_eV": {"r²SCAN": 3.64, "HSE06": 3.64, "DD-PBE0": 3.93, "HISS": 4.56, "HSE06, relaxed": 3.66}, "of_which_the_images'_correction_in_r²SCAN_eV": 0.1}, {"charge": "0", "starting_structures": "31", "trapped_electrons": {"of_the_highest_filled_level": "In with 3 O has 24% (and gains 0.80 e), In with 5 O has 6% (and gains 0.21 e)", "closest_of_those_metals": "In–In at 2.80 Å, against 3.27 in the perfect film"}, "film's_change": {"furthest_move": "In by 0.76 Å", "move_over_0.5_Å": "2 In and 2 O", "bonds_broken": "3 In–O", "bonds_made": "2 In–O"}, "atoms_within_3.5_Å_xyz": "In 1.38 0.16 -0.23; In -0.92 -1.96 -0.78; In -0.52 1.40 -1.87; In 0.04 -0.66 2.43; O -0.38 -2.29 1.27; O 2.03 -0.21 1.73; O -0.68 -0.84 -2.59; O -0.33 2.81 -0.30; O -1.96 0.09 2.07; O 2.28 -1.14 -1.66; O 2.28 2.01 -0.75; In -3.15 0.36 0.32; O -2.53 1.39 -1.39; O -2.96 -1.61 -0.57", "trapped_electrons'_Kohn–Sham_level_eV": {"r²SCAN": -0.57, "HSE06": -1.03, "DD-PBE0": -1.62, "HISS": -1.49, "HSE06, relaxed": -1.22}, "formation_energy_eV": {"r²SCAN": 3.52, "HSE06": 3.3, "DD-PBE0": 3.3, "HISS": 3.81, "HSE06, relaxed": 3.26}, "a_lower_form_one_hop_away": {"hop": "the vacancy moves", "barrier_in_r²SCAN_eV": 1.0, "formation_energy_eV": {"r²SCAN": 3.44, "HSE06": 3.24, "DD-PBE0": 3.26, "HISS": 3.81, "HSE06, relaxed": 3.22}}}], "level_(+2/0)_from_the_conduction_edge_eV": {"r²SCAN": 0.96, "HSE06": 0.77, "DD-PBE0": 0.5, "HISS": 0.44, "HSE06, relaxed": 0.74}, "that_level_with_the_lower_forms_one_hop_away_eV": {"r²SCAN": 0.92, "HSE06": 0.74, "DD-PBE0": 0.48, "HISS": 0.44, "HSE06, relaxed": 0.72}, "stable_charge_at_the_conduction_edge,_before_any_hop": {"r²SCAN": "+2", "HSE06": "+2", "DD-PBE0": "+2", "HISS": "+2", "HSE06, relaxed": "+2"}, "those_methods_agree_on_it": true, "levels_with_every_charge_at_the_chosen_site_eV": {"(+2/0)": {"r²SCAN": 0.02, "HSE06": -0.12, "DD-PBE0": -0.4, "HISS": -0.43, "HSE06, relaxed": -0.14}, "(+2/+1)": {"r²SCAN": 0.16, "HSE06": 0.1, "DD-PBE0": -0.17, "HISS": -0.1, "HSE06, relaxed": 0.11}, "(+1/0)": {"r²SCAN": -0.13, "HSE06": -0.34, "DD-PBE0": -0.63, "HISS": -0.76, "HSE06, relaxed": -0.39}}, "correlation_energy_U_there,_the_second_electron's_level_less_the_first's_eV": {"r²SCAN": -0.28, "HSE06": -0.44, "DD-PBE0": -0.46, "HISS": -0.65, "HSE06, relaxed": -0.5}, "notes": ["At charge +1, in r²SCAN, HSE06 and relaxed HSE06, the highest filled level lies over the conduction edge or within 0.6 eV of it, so in a larger cell the band may take its electrons."], "note_on_the_runs": "A run of rough relaxations has up to four, with the time of all and the steps of the longest.", "run_times": ["rough r²SCAN relaxations of a search, in our DFT code, 32 runs (155 to 156 atoms): 66 to 1,333 s each on 4 vCPUs (AMD EPYC, Intel Xeon).", "relaxations with a learned potential, and not DFT, 2 runs (155 atoms): 7 to 8 s each on one shared H100.", "r²SCAN relaxation and single point, in our DFT code, 6 runs (155 to 156 atoms): 257 to 522 s each on 8 vCPUs (AMD EPYC, AMD EPYC 9755, Intel Xeon).", "single points in HSE06, DD-PBE0, HISS, with the search for lower states, in our DFT code, 4 runs (155 atoms): 45 to 124 s each on one H100.", "HSE06 relaxation and single point, in our DFT code, 4 runs (155 atoms): 22 to 51 s each on one H100.", "the molecule O₂ in each method, in our DFT code (2 atoms): 331 s on 8 vCPUs (AMD EPYC 9755).", "r²SCAN force constants by finite differences, in our DFT code (156 atoms): 218 s on 8 vCPUs (AMD EPYC).", "single points in HSE06, DD-PBE0, HISS, with the search for lower states, in our DFT code (156 atoms): 1,553 s on 16 vCPUs (AMD EPYC 9755).", "HSE06 relaxation and single point, in our DFT code (156 atoms): 890 s on 16 vCPUs (AMD EPYC 9755).", "single points in r²SCAN, HSE06, DD-PBE0, HISS, with the search for lower states, in our DFT code (156 atoms): 4,052 s on 32 vCPUs (Intel Xeon).", "single points in HSE06, with the search for lower states, in our DFT code (156 atoms): 36 s on one H100."]}